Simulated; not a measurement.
{"formula": "K3IrBr6", "space_group": "P2_1/c", "property": "relaxed structure and formation energy", "method": {"name": "r²SCAN+rVV10", "program": "dft"}, "notes": ["A learned potential took the relaxation's first steps, and DFT finished it. No distortion of lower symmetry was looked for, except any that an order of spins or orbitals brings, so the crystal may be unstable against one.", "The values with spin–orbit coupling rest on a further run, with no atom moved. All the others leave it out.", "The hull is built from a list of measured and predicted phases of these elements, in the same method. Most of those were relaxed by a learned potential and then loosely by DFT, which in a few left the potential's cell as it was.", "In our tests the cohesive energies of 22 transition metals missed by 0.4 eV per atom on average, and a compound carries its elements' errors in proportion.", "A label such as K1 counts that element's sites, in the structure's order.", "The formation energy is relative to bcc K, fcc Ir and solid Br₂.", "Our list of phases has no other structure of this formula, so none was compared.", "In our tests on compounds of Rh, Ir, Pd, Pt or Au with oxygen or a halogen, the gap in r²SCAN+rVV10 was typically 30 to 50% narrower than HSE06's, which may itself be too wide.", "With spin–orbit coupling a gap in r²SCAN+rVV10 is usually too narrow, so it needn't be nearer the real one than the gap without."], "values": {"formation_energy_eV_per_atom": -1.31, "energy_above_hull_meV_per_atom": 32, "cohesive_energy_eV_per_atom": 3.24, "band_gap_eV": 2.2, "gap_is_direct": true, "least_direct_gap_eV": 2.2, "density_g_per_cm3": 4.19, "volume_Å3_per_atom": 31.23, "magnetic_order": "none", "formation_energy_with_spin_orbit_eV_per_atom": -1.309, "band_gap_with_spin_orbit_eV": 2.0, "least_direct_gap_with_spin_orbit_eV": 2.0, "dimensions_of_bonding": 3, "is_polar": false, "nearest_neighbours_Å": {"Ir–Br": 2.5, "K–Br": 3.13}, "neighbours": {"K1": "6 Br (2 at 3.13, 2 at 3.16 and 2 at 3.17 Å) [KBr₆ octahedron]", "K2": "8 Br at 3.24 to 3.87 Å [1 more Br at 4.32 Å]", "Ir": "6 Br (2 at 2.50 and 4 at 2.51 Å) [IrBr₆ octahedron]", "Br1": "1 Ir at 2.50 Å and 3 K (1 at 3.13, 1 at 3.24 and 1 at 3.28 Å)", "Br2": "1 Ir at 2.51 Å and 4 K (3 at 3.17 to 3.40 and 1 at 3.87 Å)", "Br3": "1 Ir at 2.51 Å and 4 K at 3.16 to 3.59 Å"}, "lowest_mixture_of_other_formulas": [{"formula": "KBr", "space_group": "Fm-3m", "share_of_atoms": 0.6, "formation_energy_eV_per_atom": -1.979, "structure_is_from": "the Materials Project"}, {"formula": "IrBr3", "space_group": "C2/m", "share_of_atoms": 0.4, "formation_energy_eV_per_atom": -0.386, "structure_is_from": "the Materials Project"}], "energy_above_that_mixture_meV_per_atom": 32}, "structure": {"cell": {"a": 7.339, "b": 7.897, "c": 12.969, "beta": 123.81}, "sites": [["K", "2a", 0, 0, 0], ["K", "4e", 0.2908, 0.0905, 0.7577], ["Ir", "2d", 0.5, 0, 0.5], ["Br", "4e", 0.1743, 0.0214, 0.2812], ["Br", "4e", 0.2681, 0.6598, 0.0533], ["Br", "4e", 0.3994, 0.2246, 0.0518]], "relaxed_in": "r²SCAN+rVV10", "before_relaxation": {"source": "a calculated one from the Alexandria database", "space_group": "P2_1/c", "cell": {"a": 7.684, "b": 7.981, "c": 13.296, "beta": 124.05}, "sites": [["K", "2a", 0, 0, 0], ["K", "4e", 0.2818, 0.0807, 0.7569], ["Ir", "2d", 0.5, 0, 0.5], ["Br", "4e", 0.1782, 0.0245, 0.2861], ["Br", "4e", 0.2876, 0.6658, 0.057], ["Br", "4e", 0.3993, 0.2309, 0.0553]]}}, "notes_on_the_results": {"notes": ["No moments survive from a start with parallel spins.", "The band gap is direct, at Γ. The conduction bands are as low at the zone-boundary point k = (0.5, 0.5, −0.5), to within 0.01 eV. Here k is in the reciprocal axes of the conventional cell."], "on_the_method": {"known_error": "On compounds with a large volume per atom in our tests, it missed measured formation enthalpies by 0.06 eV per atom and volumes by 1.7% on average. Its competing phases and elements may have used any of our builds. Put on one zero, their energies agreed within 0.13 meV per atom in nine of ten, but about one magnetic run in fifty ended in another state."}}, "run_times": {"relaxation_and_ground_state": ["The learned potential PET-MAD, first guess at the structure, which DFT may not use (20 atoms): 13 s on 4 vCPUs (AMD EPYC).", "r²SCAN+rVV10 single point, 2 runs (20 atoms): 13 s (18 k-points, spin-polarised) and 18 s (72 k-points) on 16 vCPUs (Intel Xeon).", "r²SCAN+rVV10 single point (20 atoms, 12 k-points): 12 s on 4 vCPUs (Intel Xeon).", "r²SCAN+rVV10 relaxation (20 atoms, 18 k-points, 5 steps): 10 s on 16 vCPUs (Intel Xeon).", "r²SCAN+rVV10 single point with band energies, 2 runs (20 atoms, 18 k-points): 6 s (bands at 34 k-points) and 23 s (bands at 68 k-points) on 16 vCPUs.", "r²SCAN+rVV10+SOC single point with band energies, 2 runs (20 atoms, 12 k-points): 27 s (with a search for the band edges over many further k-points) and 29 s (bands at 10 k-points) on 16 vCPUs (Intel Xeon).", "Together these used 35 vCPU-minutes."]}}